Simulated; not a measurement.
{"step": "AlCl3* → AlCl2* + Cl*", "covered_by": "Cl*, 10 in the cell, or 8.6 a nm²", "face": "Al₃Sc(111)", "about": "Part of a network of reactions for the thermal atomic layer deposition of Al3Sc on itself. The slab was cut from the crystal at rev-vdW-DF2's lattice (a = 4.094 Å), and is 7.3 Å thick, with its lowest 50% of atoms held and Al and Sc outermost. In rev-vdW-DF2 it had the lowest surface energy of 9 endings of 5 low-index faces that aren't polar, each in its smallest cell, at chemical potentials midway between those of the film's equilibria with its two neighbouring solids. In rev-vdW-DF2's tests of this slab with Cl, CO and an adatom, a finer k-mesh than the energies' moved an energy of adsorption by up to 0.03 eV (2.3%), a wider cell (where the site was the same) by 0.04 eV (2.8%), and more held layers by 0.11 eV (7.6%), where the percentages are of those energies' mean size.", "method": "Plane-wave PAW DFT in our DFT code. rev-vdW-DF2 made the structures and vibrations, from starts that learned potentials proposed, and r²SCAN+rVV10, optB88-vdW and RPBE are single points on those structures. optB88-vdW is close kin to rev-vdW-DF2, so their agreement shows little. RPBE has no dispersion, so it binds large fragments too weakly, to the slab and to each other. A star marks what is adsorbed. Energies are electronic, with no zero-point energy unless they say so. PET-MAD ran with D3 dispersion. The slab is Al48Sc16, with its lowest 32 atoms held, in a cell of 1.16 nm² by 25 Å, with a dipole correction. Its k-mesh is 2×2 shifted for structures and 3×3 shifted for energies, which are extrapolated from a Gaussian smearing of 0.2 eV. Each energy had a search for lower electronic states. rev-vdW-DF2's also tested for a magnet, and the other methods have spin only where it found one. In a bond or a structure the slab's atoms are marked (s) and the layer's (l), and z is from the slab's highest atom under the layer alone. Atoms count as bonded within 1.22 times the sum of their covalent radii plus 0.1 Å, and hollows of different stacking aren't told apart. Wavenumbers are with the slab held still, so by the reduced mass the stretch of a bond to one of its atoms is too low, by up to about half where that atom is much the lighter. The layer is held still too, so the stretch of a heavy atom's bond to one of its light atoms can be several times too low. The layer's copies are spectators, and whatever the equation names is added to them. Every structure has that same count, which stay whole on the slab but are arranged anew, and its energy is taken against the layer alone, as its own search arranged it, which needn't be the lowest way. What is added can squeeze the spectators into the rest of a small cell, which can cost more than on a wide face at this coverage. Only a metal atom that is added, bare or in a complex, may bond to spectators, and not if one of its ligands is their like. Any other bond to one counts as another species, and so as another step. Whether such a layer would form, or last at a process's temperature, isn't tested here. Each reactant and product is at its lowest found, in a cell of its own with the whole layer. But AlCl3* was sought by landing the free molecule, so a lower form may lie behind a barrier. A path may pass through such a form, and the values still count from the given one.", "the_layer_alone_in_rev-vdW-DF2": {"copies_by_their_bonds": {"Cl to 1 Al and 1 Sc": 10}}, "search": "The learned potential PET-MAD began 36 scans and 80 guesses with the bonds half made, tried tops in 64 further arrangements of the spectators, and refined the lowest.", "known_errors": ["Against 15 barriers of small molecules on Ru, Rh, Ir and NiAl, derived from measurements (three are those of functionals that match molecular beams, one of them RPBE), the mean absolute error was 0.41 eV (46% of the mean size) in rev-vdW-DF2, 0.50 (55%) in r²SCAN+rVV10, 0.35 (39%) in optB88-vdW and 0.16 (18%) in RPBE. On average rev-vdW-DF2 put the 7 from the gas 0.56 eV (77%) too low, the 5 splittings on the surface 0.29 eV (31%) too low and the 3 recombinations 0.28 eV (22%) too high. In rev-vdW-DF2, 29 differences between them of over 0.2 eV (0.87 on average) were 58% off, and 86% had the right sign. So rev-vdW-DF2 missed our pass mark (0.2 eV and 25%, with differences under 50% off and 85% right in sign). RPBE met it. Trends between faces are barely tested. No measured case had a halogen, a precursor or a large ligand, or was on Mo or a silicide.", "In all 26 whole reactions that were checked against tabulated enthalpies (of metal halides, carbonyls and RuO₄), all four methods put the way from the gaseous precursor to the film too far uphill, by a mean 1.6 to 1.9 eV a molecule (47% to 57% of the mean size). Their spread doesn't show this error, and how it's shared among the steps is unknown.", "That check is of clean faces. Among spectators only two values were checked, water's binding among O on Ru and CO's barrier to burning among O on Rh (with 0.44 of a layer, against the measured 0.5), and the mean absolute error was 0.18 eV (20% of the mean size) in rev-vdW-DF2, 0.33 (37%) in r²SCAN+rVV10, 0.18 (21%) in optB88-vdW and 0.27 (30%) in RPBE. These are too few for a pass.", "A lower arrangement may exist. A fragment that is no step's reactant has seldom had such a start.", "Of 161 random states and tops on covered faces, a search twice as long from another seed found one lower by over 0.1 eV for 29 (18%), by 1.12 eV at most, and only a higher one for 25. It found one for 1 of the 2 that had none.", "In 14 random cases with no spin in the narrower cells, VASP's r²SCAN+rVV10 gave the saddles' heights over their two ends within 0.008 eV of this program's on average (1.0% of their mean size), and 0.04 eV at worst."], "outcome": "Its barrier is unknown, which doesn't show that the step is slow. The search with the potential found no path from these reactants to these products. That may mean that the layer leaves it no room or reacts with it, or only that the search failed.", "notes": ["AlCl3* is bound differently on the clean face (Al to 2 Al and 1 Sc; Cl to 1 Al and 1 Sc; Cl to 1 Sc), so the two faces' values are of unlike states."], "doubts": ["Some of these results are doubtful; see the notes after them."], "notes_on_the_results": {"doubts": ["In rev-vdW-DF2 1 of 5 starts of AlCl3* didn't stay as they were. The lowest of those bonded to a spectator, or changed or pushed off one, 0.37 eV below the given state, which may be short-lived."]}, "run_times": ["a search for a fragment's layers with the learned potential PET-MAD (80 atoms): 886 s on 16 vCPUs (AMD EPYC).", "anneals by molecular dynamics, and relaxations with a learned potential, and not DFT (74 atoms): 28 s on one shared H100.", "relaxations with a learned potential, and not DFT (74 atoms): 1 s on one shared H100.", "rev-vdW-DF2 relaxation of a slab in our DFT code, 4 runs (74 atoms): 23 to 51 s each on 16 vCPUs (AMD EPYC).", "rev-vdW-DF2 single point on a slab in our DFT code, with a search for lower electronic states (74 atoms): 143 s on 16 vCPUs (AMD EPYC).", "a search for a fragment's poses with the learned potential PET-MAD (68 atoms): 628 s on 16 vCPUs (AMD EPYC).", "a search for a step's saddles with the learned potential PET-MAD, 2 runs (68 to 78 atoms): 484 to 788 s each on 16 vCPUs (AMD EPYC).", "a search for a fragment's poses among spectators with the learned potential PET-MAD (78 atoms): 374 s on 16 vCPUs (AMD EPYC)."]}